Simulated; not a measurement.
{"formula": "PtGeTe", "space_group": "Pca2_1", "property": "band gap under pressure", "method": {"name": "r²SCAN, from cells of slightly less and more volume with the shape and atoms relaxed, at 0 K", "program": "dft", "known_error": "In our tests of r²SCAN on nine mostly stiff crystals without moments, the gap's dE/d ln V was on average 1.0 eV from the measured one and its dE/dP 7 meV per GPa, though a soft crystal's error per GPa can be many times that."}, "notes": ["The slopes leave out spin–orbit coupling, which can change them."], "caution": "Some of these results are doubtful; see the notes after them.", "values": {"gap_slope_with_pressure_meV_per_GPa": 8.9, "gap_slope_with_log_volume_eV": -1.05, "least_direct_gap_slope_with_log_volume_eV": -0.24, "hydrostatic_bulk_modulus_GPa": 118}, "structure": {"cell": {"a": 6.292, "b": 6.343, "c": 6.278}, "sites": [["Pt", "4a", 0.0151, 0.2299, 0], ["Ge", "4a", 0.1254, 0.1173, 0.3688], ["Te", "4a", 0.1194, 0.6372, 0.1133]], "relaxed_in": "r²SCAN", "starting_structure": "a calculated one from the Alexandria database"}, "ground_state": {"method": "r²SCAN", "program": "dft", "energy_above_hull_meV_per_atom": 14, "band_gap_eV": 0.19, "band_gap_with_spin_orbit_eV": 0.16, "magnetic_order": "none"}, "notes_on_the_results": {"notes": ["With 1% less and more volume (steps of 0.01 in ln V), and the shape and atoms relaxed, the pressure changes by +1.22 and −1.15 GPa, which is a bulk modulus of 118 GPa. Each 1% of volume changes a by 0.31%, b by 0.37% and c by 0.32%.", "The r²SCAN gap changes by +10 meV when squeezed and by −11 meV when stretched, so dE/d ln V is −1.05 eV and dE/dP is 8.9 meV per GPa.", "The least direct gap changes by +3 meV when squeezed and by −2 meV when stretched, so its dE/d ln V is −0.24 eV and its dE/dP is 2.0 meV per GPa.", "A slope of under 1 eV in the volume is within the method's error, so even its sign is unsure.", "The remaining notes are on the crystal's structure and ground state.", "The crystal lies 14 meV per atom above another structure of this formula, one built by analogy with a form of PtSiTe, in space group Pbca.", "Without spin–orbit coupling, a narrow gap in r²SCAN of a compound of Sb, Te, Hg or Tl can be too wide as well as too narrow."]}, "run_times": {"this_property": ["r²SCAN relaxation in a fixed cell, 6 runs (12 atoms, 150 k-points): from 9 s (1 step) to 26 s (4 steps) on 16 vCPUs, summing to 1.8 min.", "r²SCAN single point with band energies, 3 runs (12 atoms, 96 k-points, bands at 95 k-points): 16 to 18 s each on 16 vCPUs, summing to 51 s.", "Together these used 42 vCPU-minutes."]}}